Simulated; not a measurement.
{"formula": "Pd5ZnS", "space_group": "P4/mmm", "property": "band gap", "method": {"name": "HSE06, without phonons or spin–orbit coupling", "program": "dft", "known_error": "In our tests HSE06 closed several narrow gaps, of up to 0.3 eV, and an optical one of 0.75 eV. A zero can also be false where the real crystal has a lower symmetry."}, "notes": ["The calculation keeps the crystal's symmetry, so it could miss a gap that needs orbitals or charges to order, or atoms to pair."], "structure": {"cell": {"a": 3.913, "c": 6.812}, "sites": [["Pd", "1a", 0, 0, 0], ["Pd", "4i", 0, 0.5, 0.2846], ["Zn", "1c", 0.5, 0.5, 0], ["S", "1b", 0, 0, 0.5]], "relaxed_in": "r²SCAN", "starting_structure": "a calculated one, made by putting other elements into a structure from the Materials Project or the Crystallography Open Database and relaxing it with the learned potential PET-OMat"}, "values": {"band_gap_eV": 0.0}, "ground_state": {"method": "r²SCAN", "program": "dft", "energy_above_hull_meV_per_atom": 5, "band_gap_eV": 0.0, "magnetic_order": "none"}, "run_times": {"this_property": ["HSE06 single point with band energies (7 atoms, 144 k-points, bands at 7 k-points): 49 s on 16 vCPUs (AMD EPYC).", "HSE06 single point (7 atoms, 144 k-points): 24 s on 16 vCPUs (AMD EPYC).", "Together these used 19 vCPU-minutes."]}}